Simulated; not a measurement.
{"formula": "K2NpTaO6", "space_group": "Fm-3m", "property": "band gap", "method": {"name": "HSE06, without phonons or spin–orbit coupling", "program": "dft", "known_error": "We have no test on such magnets, and in our tests on four magnetic dioxides of actinides HSE06 missed the measured gap by 0.3 eV on average."}, "notes": ["Whether the gap is direct is judged in the zone of the magnetic cell, which is twice as large as the crystal's primitive cell and folds its bands.", "Spin–orbit coupling, which is left out, splits a partly filled f shell, and may change this gap markedly.", "The remaining notes are on the crystal's structure and ground state.", "A partly filled 5f shell has several states in r²SCAN, and a calculation can end in one that is up to 0.1 eV per atom above the lowest, with another gap and another ranking of the magnetic orders.", "The ground state's moments on neptunium are the spins alone, without the orbital moments that spin–orbit coupling brings. The real moments on neptunium, and their order, may be quite different, or they may vanish.", "r²SCAN puts the filled 5f levels of neptunium too high and the empty ones too low, so the real gap may be much wider than r²SCAN's, as it was by 1.5 to 2 eV in our tests of three dioxides.", "r²SCAN can choose the wrong magnetic order, or give one to a crystal that really has none."], "caution": "Some of these results are doubtful; see the notes after them.", "structure": {"cell": {"a": 8.275}, "sites": [["K", "8c", 0.25, 0.25, 0.25], ["Np", "4a", 0, 0, 0], ["Ta", "4b", 0.5, 0.5, 0.5], ["O", "24e", 0.2592, 0, 0]], "relaxed_in": "r²SCAN", "starting_structure": "a calculated one from the Alexandria database"}, "values": {"band_gap_eV": 2.67, "gap_type": "direct", "least_direct_gap_eV": 2.67, "band_gap_with_spin_orbit_eV": null}, "ground_state": {"method": "r²SCAN", "program": "dft", "energy_above_hull_meV_per_atom": 33, "band_gap_eV": 0.82, "band_gap_with_spin_orbit_eV": 0.6, "magnetic_order": "antiferromagnetic"}, "notes_on_the_results": {"notes": ["HSE06's state is the lower of two that were found with the d or f orbitals filled differently, by 71 meV per atom.", "HSE06 with spin–orbit coupling isn't set up here for magnets. The change that the coupling makes in r²SCAN would leave a gap of 2.44 eV, but what it does to this partly filled shell there needn't hold in HSE06.", "The remaining notes are on the crystal's structure and ground state.", "A distortion to a lower symmetry strains the crystal by up to 0.5%, which is averaged out in the structure that is given."]}, "run_times": {"this_property": ["HSE06 single point with band energies, 2 runs (20 atoms, 36 k-points, bands at 2 k-points, spin-polarised): 5.2 to 11 min each on 16 vCPUs (Intel Xeon).", "PBEsol+U single point, 2 runs (20 atoms, 16 k-points, spin-polarised): 20 to 26 s each on 4 vCPUs (Intel Xeon).", "PBEsol+U search for the lowest filling of the orbitals (20 atoms, 16 k-points, spin-polarised, light settings): 5.1 min on 4 vCPUs (Intel Xeon).", "Together these used 4.8 vCPU-hours."]}}